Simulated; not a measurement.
{"formula": "La4MnGa12", "space_group": "Im-3m", "property": "relaxed structure and formation energy", "method": {"name": "r²SCAN", "program": "dft", "known_error": "On magnetic metals in our tests, it missed measured formation enthalpies by 0.08 eV per atom and volumes by 2% on average. Its competing phases and elements may have used any of our builds. Put on one zero, their energies agreed within 0.13 meV per atom in nine of ten, but about one magnetic run in fifty ended in another state."}, "notes": ["A learned potential took the relaxation's first steps, and DFT finished it. No distortion of lower symmetry was looked for, except any that an order of spins or orbitals brings, so the crystal may be unstable against one.", "The hull is built from a list of measured and predicted phases of these elements, in the same method. Most of those were relaxed by a learned potential and then loosely by DFT, which in a few left the potential's cell as it was.", "In our tests the cohesive energies of 22 transition metals missed by 0.4 eV per atom on average, and a compound carries its elements' errors in proportion.", "The states at the Fermi level are averaged over about 0.1 eV.", "A label such as Ga1 counts that element's sites, in the structure's order.", "Our list of phases has no other structure of this formula, so none was compared.", "r²SCAN can give a metal moments that are too large, or that the real one lacks, and can choose the wrong order."], "caution": "Some of these results are doubtful; see the notes after them.", "values": {"formation_energy_eV_per_atom": -0.558, "energy_above_hull_meV_per_atom": 101, "cohesive_energy_eV_per_atom": 3.68, "band_gap_eV": 0.0, "states_at_fermi_level_per_eV_per_atom": 0.4, "unenhanced_sommerfeld_coefficient_mJ_per_K2_per_mol_of_atoms": 0.95, "density_g_per_cm3": 6.74, "volume_Å3_per_atom": 20.99, "magnetic_order": "antiferromagnetic", "kind_of_order_is_decided_in_this_method": true, "net_moment_μB_per_formula_unit": 0.0, "dimensions_of_bonding": 3, "is_polar": false, "nearest_neighbours_Å": {"Mn–Ga": 2.73, "Ga–Ga": 2.83, "La–Ga": 3.16}, "neighbours": {"La": "12 Ga (6 at 3.16 and 6 at 3.20 Å) [distorted cuboctahedron]", "Mn": "6 Ga at 2.73 Å [octahedron]", "Ga1": "8 Ga (4 at 2.83 and 4 at 3.16 Å) and 4 La at 3.16 Å [cuboctahedron]", "Ga2": "1 Mn at 2.73 Å, 4 Ga at 2.83 Å and 4 La at 3.20 Å"}, "shortest_distances_of_other_pairs_Å": {"La–Mn": 3.87}, "lowest_mixture_of_other_formulas": [{"formula": "La3Ga8", "space_group": "Immm", "share_of_atoms": 0.647, "formation_energy_eV_per_atom": -0.727, "structure_is_from": "Alexandria"}, {"formula": "LaGa3", "space_group": "C2/m", "share_of_atoms": 0.235, "formation_energy_eV_per_atom": -0.682, "structure_is_by_analogy": true}, {"formula": "MnGa", "space_group": "P4/mmm", "share_of_atoms": 0.118, "formation_energy_eV_per_atom": -0.236, "structure_is_from": "the Materials Project"}], "energy_above_that_mixture_meV_per_atom": 101}, "structure": {"cell": {"a": 8.936}, "sites": [["La", "8c", 0.25, 0.25, 0.25], ["Mn", "2a", 0, 0, 0], ["Ga", "12d", 0.25, 0, 0.5], ["Ga", "12e", 0.3055, 0, 0]], "relaxed_in": "r²SCAN", "before_relaxation": {"source": "a guess, made by putting other elements into a known structure and scaling its cell", "space_group": "Im-3m", "cell": {"a": 8.867}, "sites": [["La", "8c", 0.25, 0.25, 0.25], ["Mn", "2a", 0, 0, 0], ["Ga", "12d", 0.25, 0, 0.5], ["Ga", "12e", 0.2878, 0, 0]]}}, "notes_on_the_results": {"notes": ["The formation energy is relative to double hcp La, antiferromagnetic δ-Mn (lower in r²SCAN than its usual form) and α-Ga.", "A non-collinear magnetic order, of which none was calculated, is likely to be lower."]}, "run_times": {"relaxation_and_ground_state": ["The learned potential PET-OMat, first guess at the structure, which DFT may not use (17 atoms): 14 s on 4 vCPUs (Intel Xeon).", "r²SCAN single point, 4 runs (17 atoms, spin-polarised): from 11 s (3×3×3 k-mesh) to 18 s (128 k-points, light settings) on 4 vCPUs (AMD EPYC), summing to 64 s.", "r²SCAN single point, 5 runs (spin-polarised): from 9 s (17 atoms, 7×7×7 k-mesh) to 34 s (34 atoms, 144 k-points) on 16 vCPUs (AMD EPYC), summing to 98 s.", "r²SCAN relaxation, 2 runs (spin-polarised, 5 steps): 15 s (17 atoms, 5×5×5 k-mesh) and 64 s (34 atoms, 144 k-points) on 16 vCPUs (AMD EPYC).", "r²SCAN single point with band energies (34 atoms, 144 k-points, bands at 83 k-points, spin-polarised): 1.9 min on 16 vCPUs (AMD EPYC).", "Together these used 84 vCPU-minutes."]}}